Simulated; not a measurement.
{"material": "amorphous P₀.₇Ga₀.₃O₁.₈₉N₀.₂₁ on 4H-SiC", "family": "amorphous insulators on GaN and silicon carbide", "design": {"channel": "4H-SiC", "host": "P", "guest": "Ga", "share": 0.3, "nitrogen": 0.1}, "what": "one cell of amorphous P₀.₇Ga₀.₃O₁.₈₉N₀.₂₁", "formula": "Ga11N7O71P26", "method": "Quenched from the melt with the learned potential PET-MAD, which also gave the vibrations, and relaxed with its cell in r²SCAN (our DFT code). The gap with vibrations is from one snapshot, so its difference from the gap at rest is noisy. A gap is at Γ. It passes over one filled level for every 20 anions, and up to as many empty ones that are spread over fewer than ten atoms. The optical permittivity is from r²SCAN in VASP.", "check_against_measurements": {"summary": "Barriers for holes were compared with 18 photoemission values from three groups, mostly of simple oxides on GaN. A change of insulator within one group's values was 0.63 eV off, against 1.03 eV for predicting no change, but among the metal oxides alone it was hardly better than predicting no change. Barriers for electrons failed the same check (1.6 eV off, no better than no change), and oxynitrides, the interface's own dipole and the other properties are unchecked.", "properties": {"barrier for holes": {"bar": "missed, with an error in a change of 0.63 eV, where 0.5 was allowed and predicting no change gives 1.03", "least_change_taken_as_resolved": "0.65 eV"}}, "failed": {"barrier for electrons": "an error in a change of 1.63 eV, against a bar of 0.50 and 1.60 for predicting no change"}}, "known_limit": "Against 12 measured cases on GaN and SiC, ten of this method's conduction edges were within about 0.8 eV, as often high as low. MgO's was about 3 eV too low, and that of an oxide of Al and Ti 1.5 eV too high. So a change in the barrier for electrons between insulators was no better than predicting none.", "caveats": ["By our own rule, a cell is partly crystallised if its cations' strongest Bragg peak is over half a perfect crystal's. Glassy ones have 0.15 to 0.4 of it, and some lie between.", "The hybrid's gaps of these glasses can miss those of real films by about 2 eV either way. Silica's is 9.9 eV against a measured 8.9 (Afanas'ev and Stesmans, 2000), and MgO's barriers on GaN are 2.3 eV for holes and 0.1 for electrons, against a measured 1.2 and 2.8 (Supardan and colleagues, 2019)."], "quench_ps": 13.8, "partly_crystallised": false, "density_g_cm3": 2.428, "optical_permittivity_zz": 2.107, "gap_ev": {"r2scan": 4.452, "hse06": 5.571, "dielectric_dependent_pbe0": 8.708, "dielectric_dependent_pbe0_with_vibrations": 8.706}, "cations": {"Ga": {"anions_around": 4.455, "median_bond_angstrom": 1.849}, "P": {"anions_around": 4.0, "median_bond_angstrom": 1.547}}, "largest_force_left_ev_angstrom": 0.035, "structure_from_learned_potential": {"lattice_angstrom": [[12.37, 0.0, 0.0], [0.0, 12.37, 0.0], [0.0, 0.0, 12.37]], "sites_fractional": [["O", 0.9523, 0.9279, 0.7308], ["Ga", 0.4719, 0.7745, 0.6485], ["N", 0.4385, 0.5489, 0.9171], ["O", 0.7842, 0.9033, 0.6149], ["P", 0.8581, 0.991, 0.6423], ["O", 0.8965, 0.2697, 0.8376], ["O", 0.8249, 0.5882, 0.2114], ["O", 0.7869, 0.4204, 0.7584], ["P", 0.3923, 0.6449, 0.8496], ["O", 0.3646, 0.418, 0.722], ["O", 0.4682, 0.2487, 0.711], ["P", 0.4851, 0.4052, 0.3657], ["O", 0.1073, 0.0975, 0.4572], ["P", 0.6446, 0.1644, 0.0534], ["O", 0.085, 0.153, 0.6534], ["O", 0.2749, 0.1868, 0.5304], ["P", 0.3211, 0.8579, 0.9388], ["P", 0.9726, 0.808, 0.7419], ["N", 0.6718, 0.2466, 0.7384], ["P", 0.8214, 0.4589, 0.2208], ["O", 0.537, 0.6743, 0.5604], ["O", 0.6378, 0.4221, 0.6233], ["O", 0.3682, 0.7377, 0.9365], ["O", 0.4234, 0.3334, 0.8932], ["O", 0.7185, 0.7642, 0.1979], ["P", 0.4745, 0.0077, 0.594], ["O", 0.3256, 0.8823, 0.0682], ["O", 0.1553, 0.4396, 0.8365], ["P", 0.5593, 0.6235, 0.4527], ["O", 0.1673, 0.2738, 0.3805], ["O", 0.5269, 0.4418, 0.2528], ["P", 0.0901, 0.7049, 0.633], ["O", 0.8404, 0.9038, 0.0415], ["O", 0.5825, 0.3535, 0.4235], ["O", 0.5406, 0.41, 0.0251], ["O", 0.676, 0.9437, 0.9264], ["O", 0.9403, 0.42, 0.1892], ["Ga", 0.5721, 0.712, 0.221], ["P", 0.4288, 0.8785, 0.1424], ["N", 0.9726, 0.371, 0.6687], ["O", 0.0589, 0.4179, 0.0196], ["P", 0.0219, 0.1235, 0.5503], ["P", 0.2634, 0.7851, 0.4999], ["O", 0.2862, 0.6202, 0.7914], ["Ga", 0.3595, 0.9833, 0.374], ["Ga", 0.2052, 0.2408, 0.6515], ["O", 0.9123, 0.7599, 0.837], ["O", 0.635, 0.6035, 0.1318], ["O", 0.2441, 0.51, 0.4027], ["O", 0.7923, 0.4252, 0.3309], ["O", 0.633, 0.2325, 0.1553], ["Ga", 0.2381, 0.5052, 0.6986], ["O", 0.0307, 0.5841, 0.1293], ["O", 0.334, 0.8018, 0.5987], ["P", 0.5059, 0.4434, 0.9131], ["Ga", 0.6075, 0.3795, 0.1479], ["O", 0.8037, 0.6732, 0.0294], ["O", 0.9587, 0.7337, 0.6361], ["O", 0.6675, 0.5659, 0.4479], ["O", 0.5266, 0.9094, 0.0766], ["Ga", 0.7823, 0.1705, 0.8314], ["Ga", 0.6988, 0.4231, 0.4805], ["O", 0.0692, 0.601, 0.9337], ["P", 0.9443, 0.3555, 0.5453], ["P", 0.0529, 0.4595, 0.1441], ["N", 0.9395, 0.0318, 0.5514], ["N", 0.5959, 0.4348, 0.8253], ["O", 0.4423, 0.76, 0.1794], ["O", 0.7224, 0.0628, 0.0861], ["O", 0.2743, 0.102, 0.3458], ["O", 0.4093, 0.9295, 0.8871], ["O", 0.3855, 0.3422, 0.3714], ["O", 0.3751, 0.0355, 0.652], ["P", 0.3332, 0.5693, 0.4626], ["P", 0.5676, 0.168, 0.7233], ["N", 0.1449, 0.7487, 0.5298], ["O", 0.4702, 0.0027, 0.4685], ["O", 0.2119, 0.6653, 0.0742], ["O", 0.952, 0.4625, 0.8543], ["O", 0.558, 0.7114, 0.3659], ["P", 0.7706, 0.9911, 0.9895], ["O", 0.3232, 0.6923, 0.4263], ["Ga", 0.1612, 0.4006, 0.4577], ["Ga", 0.8953, 0.7821, 0.9831], ["O", 0.3216, 0.5684, 0.5828], ["P", 0.212, 0.1689, 0.4265], ["N", 0.4586, 0.5331, 0.425], ["P", 0.9031, 0.3723, 0.7721], ["O", 0.9723, 0.2352, 0.5074], ["O", 0.5575, 0.0892, 0.8135], ["O", 0.0121, 0.4267, 0.4698], ["O", 0.842, 0.0623, 0.9205], ["P", 0.0663, 0.4777, 0.906], ["O", 0.5662, 0.106, 0.6128], ["O", 0.099, 0.7823, 0.7412], ["P", 0.3798, 0.3124, 0.7785], ["O", 0.8184, 0.0857, 0.7099], ["O", 0.5355, 0.9058, 0.6344], ["O", 0.4756, 0.6993, 0.7736], ["O", 0.5352, 0.1173, 0.0238], ["O", 0.2628, 0.8805, 0.4228], ["O", 0.8242, 0.3651, 0.5275], ["O", 0.4086, 0.9517, 0.2388], ["Ga", 0.532, 0.9916, 0.94], ["O", 0.1919, 0.3828, 0.6043], ["O", 0.2797, 0.2406, 0.7798], ["P", 0.6631, 0.3815, 0.7356], ["O", 0.0282, 0.7632, 0.0443], ["O", 0.2108, 0.8703, 0.9012], ["O", 0.1066, 0.5886, 0.6641], ["P", 0.7463, 0.6602, 0.1371], ["O", 0.7011, 0.2213, 0.9608], ["O", 0.7515, 0.4188, 0.1294], ["P", 0.0982, 0.6629, 0.0482], ["O", 0.1435, 0.4244, 0.2083]]}, "structure_after_r2scan": {"lattice_angstrom": [[12.565, -0.019, 0.345], [-0.019, 12.353, -0.224], [0.345, -0.224, 12.378]], "sites_fractional": [["O", 0.9485, 0.9313, 0.7339], ["Ga", 0.4704, 0.7757, 0.6522], ["N", 0.4335, 0.5533, 0.9188], ["O", 0.7953, 0.8976, 0.6108], ["P", 0.8634, 0.988, 0.6418], ["O", 0.8889, 0.2734, 0.8334], ["O", 0.8145, 0.5824, 0.2098], ["O", 0.7811, 0.4226, 0.7631], ["P", 0.3871, 0.6465, 0.8541], ["O", 0.3637, 0.4171, 0.7188], ["O", 0.4705, 0.2494, 0.7128], ["P", 0.4927, 0.4006, 0.3663], ["O", 0.1177, 0.0966, 0.4598], ["P", 0.6335, 0.1647, 0.0527], ["O", 0.0824, 0.1627, 0.6541], ["O", 0.2792, 0.1879, 0.5339], ["P", 0.3213, 0.8617, 0.9517], ["P", 0.9737, 0.8131, 0.7448], ["N", 0.6704, 0.2453, 0.739], ["P", 0.8132, 0.453, 0.2121], ["O", 0.5387, 0.6739, 0.5628], ["O", 0.6461, 0.4157, 0.622], ["O", 0.363, 0.7403, 0.9436], ["O", 0.4137, 0.34, 0.8927], ["O", 0.7143, 0.7597, 0.1994], ["P", 0.4802, 0.0065, 0.5946], ["O", 0.3334, 0.886, 0.0809], ["O", 0.1472, 0.4406, 0.8276], ["P", 0.5617, 0.6178, 0.4548], ["O", 0.1814, 0.2696, 0.383], ["O", 0.5396, 0.4463, 0.258], ["P", 0.0982, 0.7092, 0.6377], ["O", 0.827, 0.9079, 0.0357], ["O", 0.5844, 0.349, 0.4234], ["O", 0.5274, 0.4152, 0.0254], ["O", 0.677, 0.9519, 0.9141], ["O", 0.9327, 0.4181, 0.1809], ["Ga", 0.5694, 0.7065, 0.2222], ["P", 0.4394, 0.8765, 0.1424], ["N", 0.9639, 0.3751, 0.6629], ["O", 0.0506, 0.4198, 0.0103], ["P", 0.0271, 0.1252, 0.5514], ["P", 0.2743, 0.7845, 0.5026], ["O", 0.2828, 0.6193, 0.8015], ["Ga", 0.3746, 0.9818, 0.378], ["Ga", 0.2049, 0.2455, 0.6555], ["O", 0.9121, 0.7649, 0.8396], ["O", 0.6352, 0.5988, 0.1259], ["O", 0.2538, 0.5044, 0.4087], ["O", 0.7814, 0.4154, 0.3204], ["O", 0.6194, 0.2388, 0.1527], ["Ga", 0.2385, 0.5068, 0.7029], ["O", 0.0217, 0.5854, 0.1283], ["O", 0.3386, 0.8035, 0.6014], ["P", 0.4972, 0.4459, 0.9136], ["Ga", 0.6044, 0.386, 0.1368], ["O", 0.8085, 0.668, 0.0297], ["O", 0.9689, 0.735, 0.6391], ["O", 0.6675, 0.5598, 0.4477], ["O", 0.5328, 0.8997, 0.0655], ["Ga", 0.7783, 0.1713, 0.8301], ["Ga", 0.7022, 0.4171, 0.4742], ["O", 0.0609, 0.6037, 0.932], ["P", 0.9452, 0.3539, 0.5391], ["P", 0.0445, 0.4605, 0.1367], ["N", 0.9508, 0.0286, 0.5541], ["N", 0.5886, 0.4354, 0.8235], ["O", 0.4468, 0.7587, 0.1798], ["O", 0.7115, 0.0669, 0.0823], ["O", 0.289, 0.0965, 0.35], ["O", 0.4082, 0.9295, 0.8922], ["O", 0.3955, 0.3358, 0.3649], ["O", 0.3787, 0.038, 0.6503], ["P", 0.3386, 0.5658, 0.4684], ["P", 0.5672, 0.1681, 0.725], ["N", 0.1554, 0.7517, 0.5342], ["O", 0.4825, 0.9965, 0.4689], ["O", 0.1984, 0.6716, 0.0698], ["O", 0.9457, 0.4656, 0.8521], ["O", 0.5583, 0.7011, 0.3666], ["P", 0.7655, 0.9962, 0.9828], ["O", 0.3332, 0.687, 0.43], ["Ga", 0.1672, 0.3977, 0.4624], ["Ga", 0.8905, 0.7844, 0.9865], ["O", 0.3214, 0.572, 0.5887], ["P", 0.2229, 0.1669, 0.4297], ["N", 0.4626, 0.5263, 0.433], ["P", 0.8957, 0.3752, 0.7697], ["O", 0.9742, 0.2305, 0.5056], ["O", 0.55, 0.0916, 0.8144], ["O", 0.0209, 0.4213, 0.467], ["O", 0.8407, 0.0684, 0.9189], ["P", 0.0576, 0.4805, 0.9], ["O", 0.571, 0.1031, 0.6136], ["O", 0.0989, 0.7932, 0.7452], ["P", 0.3777, 0.3146, 0.7768], ["O", 0.8148, 0.0836, 0.7076], ["O", 0.5361, 0.9057, 0.6365], ["O", 0.4683, 0.7006, 0.7745], ["O", 0.5272, 0.1134, 0.0282], ["O", 0.2798, 0.8766, 0.4249], ["O", 0.8307, 0.3653, 0.5123], ["O", 0.4309, 0.953, 0.2412], ["Ga", 0.5318, 0.9905, 0.9363], ["O", 0.1916, 0.3852, 0.6083], ["O", 0.2789, 0.2424, 0.7792], ["P", 0.6623, 0.3801, 0.735], ["O", 0.0169, 0.7663, 0.0489], ["O", 0.212, 0.8777, 0.9242], ["O", 0.1124, 0.5949, 0.6704], ["P", 0.7443, 0.6553, 0.136], ["O", 0.689, 0.2202, 0.9576], ["O", 0.7504, 0.4134, 0.1178], ["P", 0.087, 0.6667, 0.0479], ["O", 0.1323, 0.4248, 0.1962]]}, "run_times": ["r²SCAN and HSE06 on the channel's crystal in our DFT code (8 atoms): 8 s on 16 vCPUs (Intel Xeon).", "melt, quench and vibrations of the glass with PET-MAD, 6 runs (115 atoms): 1,122 to 2,436 s each on 4 vCPUs (AMD EPYC, Intel Xeon).", "r²SCAN relaxation of the glass in our DFT code, 6 runs (115 atoms): 440 to 986 s each on 16 vCPUs (Intel Xeon).", "levels of the glass in our DFT code, once with HSE06 and twice with dielectric-dependent PBE0, 6 runs (115 atoms): 444 to 763 s each on 16 vCPUs (Intel Xeon).", "melt and quench of the insulator on the channel with PET-MAD, 10 runs (285 atoms): 775 to 1,311 s each on 16 vCPUs (AMD EPYC, Intel Xeon).", "r²SCAN relaxation of the stack in our DFT code, 10 runs (381 atoms): 299 to 1,140 s each on 16 vCPUs (Intel Xeon)."]}